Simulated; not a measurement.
{"formula": "CaMgO2", "space_group": "Pmmn", "property": "electric field gradients and quadrupole couplings", "method": {"name": "r²SCAN", "program": "dft", "known_error": "In our tests on 74 crystals, 83 quadrupole couplings of various elements lay typically 10% from the measured ones, and within 25% four times in five, though small ones can be far off."}, "notes": ["The gradients are for atoms at rest. Vzz is the tensor's principal value of largest size. A coupling is the size of eQVzz/h, for the isotope's tabulated quadrupole moment Q (Stone, IAEA, INDC(NDS)-0833, 2021). A site's number counts its element's sites in the structure's order.", "The remaining notes are on the crystal's structure and ground state.", "The gap in r²SCAN is typically 20 to 30% too narrow, by our tests."], "structure": {"origin_choice": 2, "cell": {"a": 3.148, "b": 4.598, "c": 6.398}, "sites": [["Ca", "2a", 0.25, 0.25, 0.1347], ["Mg", "2a", 0.25, 0.25, 0.6162], ["O", "2b", 0.25, 0.75, 0.147], ["O", "2b", 0.25, 0.75, 0.6022]], "relaxed_in": "r²SCAN", "starting_structure": "a calculated one from the Open Quantum Materials Database"}, "values": {"sites": {"Ca": {"Vzz_1e21_V_per_m2": 2.32, "asymmetry": 0.37, "isotope": "43Ca", "quadrupole_coupling_size_MHz": 2.29, "highest_NQR_line_MHz": 0.483}, "Mg": {"Vzz_1e21_V_per_m2": 1.56, "asymmetry": 0.49, "Vzz_axis": "along b (towards a neighbouring O)", "isotope": "25Mg", "quadrupole_coupling_size_MHz": 7.53, "highest_NQR_line_MHz": 2.17}, "O1": {"Vzz_1e21_V_per_m2": -2.01, "asymmetry": 0.55, "isotope": "17O", "quadrupole_coupling_size_MHz": 1.24, "highest_NQR_line_MHz": 0.354}, "O2": {"Vzz_1e21_V_per_m2": 2.13, "asymmetry": 0.22, "isotope": "17O", "quadrupole_coupling_size_MHz": 1.32, "highest_NQR_line_MHz": 0.391}}}, "ground_state": {"method": "r²SCAN", "program": "dft", "energy_above_hull_meV_per_atom": 95, "magnetic_order": "none"}, "run_times": {"this_property": ["r²SCAN single point with electric field gradients (8 atoms, 400 k-points): 5 s on 4 vCPUs (AMD EPYC)."]}}